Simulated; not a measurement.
{"formula": "PbFe12O19", "space_group": "P6_3/mmc", "property": "a calculation that gave no result", "of": "relaxed structure and ground state", "method": {"name": "AM05", "program": "VASP 6.6.1", "in_general": "The crystal is relaxed with density functional theory in VASP, a plane-wave PAW code, using AM05, a GGA functional, with spin. DFT starts from a learned potential's guess (PET-MAD or PET-OMat) where that lies near the starting structure, and from the starting structure too where the guess goes far. A few collinear magnetic orders are tried wherever a moment survives, and the relaxation keeps the starting symmetry unless such an order lowers it. All this is at 0 K, for perfectly ordered crystals, without zero-point energy, spin–orbit coupling, a Hubbard U or long-range dispersion forces. VASP gives the energies, forces and stresses, and our own optimiser moves the atoms and the cell, with the stress corrected for the finite cutoff."}, "notes": ["Its times may leave out other runs that it had begun."], "structure": {"relaxed_in": null, "starting_structure": "a calculated one from the Materials Project", "before_relaxation": {"space_group": "P6_3/mmc", "cell": {"a": 5.966, "c": 23.222}, "sites": [["Pb", "2c", "1/3", "2/3", 0.25], ["Fe", "2a", 0, 0, 0], ["Fe", "2b", 0, 0, 0.25], ["Fe", "4f", "1/3", "2/3", 0.5269], ["Fe", "4f", "1/3", "2/3", 0.6909], ["Fe", "12k", 0.1678, 0.3356, 0.1085], ["O", "4e", 0, 0, 0.1522], ["O", "4f", "1/3", "2/3", 0.0562], ["O", "6h", 0.8174, 0.6348, 0.25], ["O", "12k", 0.1518, 0.3036, 0.5505], ["O", "12k", 0.4976, 0.9952, 0.1498]]}}, "notes_on_the_results": {"notes": ["It was stopped before it finished."]}, "run_times": {"this_calculation": ["The learned potential PET-OMat, first guess at the structure, which DFT may not use (64 atoms): 9 s on 4 vCPUs (Intel Xeon).", "VASP, AM05 single point (64 atoms, 9 k-points, spin-polarised, light settings): 31 min on 32 vCPUs (AMD EPYC).", "The learned potential PET-OMat, finite-difference Hessian to precondition DFT's relaxation (64 atoms): 12 s on 4 vCPUs (Intel Xeon).", "VASP, AM05 relaxation, unfinished (64 atoms, 50 k-points, spin-polarised): 10 h on 32 vCPUs (Intel Xeon).", "Together these used 337 vCPU-hours."]}}